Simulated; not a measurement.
{"formula": "SrH2", "space_group": "Pnma", "property": "relaxed structure and ground state", "method": {"name": "optB86b-vdW", "program": "VASP 6.6.1", "in_general": "The crystal is relaxed with density functional theory in VASP, a plane-wave PAW code, using optB86b-vdW, a nonlocal van der Waals functional, with spin. DFT starts from a learned potential's guess (PET-MAD or PET-OMat) where that lies near the starting structure, and from the starting structure too where the guess goes far. A few collinear magnetic orders are tried wherever a moment survives, and the relaxation keeps the starting symmetry unless such an order lowers it. All this is at 0 K, for perfectly ordered crystals, without zero-point energy, spin–orbit coupling or a Hubbard U. VASP gives the energies, forces and stresses, and our own optimiser moves the atoms and the cell, with the stress corrected for the finite cutoff."}, "structure": {"cell": {"a": 6.299, "b": 3.825, "c": 7.265}, "sites": [["Sr", "4c", 0.2398, 0.25, 0.1117], ["H", "4c", 0.3543, 0.25, 0.4279], ["H", "4c", 0.4731, 0.25, 0.8208]], "relaxed_in": "optB86b-vdW", "starting_structure": "a measured one, of the deuterated compound, from the Crystallography Open Database", "before_relaxation": {"space_group": "Pnma", "cell": {"a": 6.361, "b": 3.857, "c": 7.303}, "sites": [["Sr", "4c", 0.2393, 0.25, 0.1105], ["H", "4c", 0.37, 0.25, 0.42], ["H", "4c", 0.45, 0.25, 0.83]]}}, "values": {"volume_Å3_per_atom": 14.59, "density_g_per_cm3": 3.4, "formation_energy_eV_per_atom": -0.645, "band_gap_eV": 3.18, "least_direct_gap_eV": 3.91, "magnetic_order": "none"}, "measured": ["Measured at 293 K: a = 6.361 Å, b = 3.857 Å and c = 7.303 Å (European Journal of Solid State and Inorganic Chemistry 33, 453, 1996; COD 4030810). That crystal had deuterium in place of hydrogen. The relaxed volume is 2.3% smaller. In the measured cell, the relaxed fractional coordinates put every atom but H within 0.01 Å of its measured place, and every H within 0.17 Å."], "notes_on_the_results": {"notes": ["Relaxed SrH₂: space group Pnma, 12 atoms in the primitive cell, 14.59 Å³ per atom, 3.40 g/cm³", "Neighbours: Sr has 9 H at 2.41 to 2.79 Å. H1 has 4 Sr (3 at 2.41 and 1 at 2.45 Å). H2 has 5 Sr (1 at 2.57, 2 at 2.68 and 2 at 2.79 Å). The shortest Sr–Sr distance is 3.74 Å.", "DFT ends in this structure both from the starting structure and from a learned potential's guess.", "Formation energy: −0.645 eV per atom, from fcc Sr (space group Fm-3m) and H₂ molecules.", "Magnetism: no moments survive from a start with parallel spins.", "Band gap (optB86b-vdW): 3.18 eV, indirect, from Γ to a point near k = (0.46, 0.36, 0). The least direct gap is 3.91 eV, at a point near k = (0, 0, 0.27). Here k is in the reciprocal axes of the conventional cell."]}, "run_times": {"this_calculation": ["VASP, optB86b-vdW single point, 3 runs (12 atoms): from 24 s (45 k-points, spin-polarised, light settings) to 50 s (108 k-points) on 16 vCPUs (Intel Xeon), summing to 99 s.", "The learned potential PET-OMat, finite-difference Hessian to precondition DFT's relaxation, 2 runs (12 atoms): 8 to 9 s each on 4 vCPUs (Intel Xeon).", "VASP, optB86b-vdW relaxation, 2 runs (12 atoms): 46 s (24 k-points, 4 steps) and 1.8 min (45 k-points, 3 steps) on 16 vCPUs.", "VASP, optB86b-vdW single point with band energies (12 atoms, 54 k-points, bands at 119 k-points): 68 s on 16 vCPUs (AMD EPYC).", "Together these used 87 vCPU-minutes."]}}